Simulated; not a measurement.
{"formula": "ZrAl2B6", "space_group": "P6/mmm", "property": "optical response and colour of a metal", "method": {"name": "r²SCAN", "program": "dft", "known_error": "In our tests on 21 metals, its reflectance near 633 nm missed the measured one by 4 percentage points in the median, but by 19 to 28 in copper, TiN and AuAl₂, and in an earlier test by 38 in VN."}, "notes": ["The spectrum is that of independent particles, without local fields or spin–orbit coupling. The free electrons' damping isn't calculated, but taken as 0.1 eV. The transitions between bands are smeared by 0.1 eV, and their lifetimes, which would smooth peaks and dips, are left out.", "A reflectance is a flat surface's at normal incidence, and the colour is that of its mirror reflection in daylight. They and ε are means over polarisations. The film is free-standing and has that mean ε, and the sunlight is AM1.5G. The sphere is far smaller than the wavelength, and a value for a range is a mean over photon energy.", "The lowest plasmon is taken as the first energy at which ε₁ rises through zero with an ε₂ under 2, or under 5 if that zero is sharp."], "values": {"unscreened_plasma_energy_of_free_electrons_eV": 5.5, "least_unscreened_plasma_energy_over_polarisations_eV": 4.6, "polarisation_of_plasmon_and_onset": "along c", "lowest_plasmon_eV": null, "interband_onset_eV": null, "reflectance_percent": {"450 nm": 45, "550 nm": 46, "633 nm": 54, "650 nm": 55}, "permittivity_at_633_nm": {"ε1": 0.84, "ε2": 14}, "interband_ε2": {"0.5 eV": 52, "0.75 eV": 30, "1 eV": 17, "1.25 eV": 10, "1.5 eV": 11, "2 eV": 12, "3 eV": 11, "5 eV": 12}, "colour_CIELAB": {"L*": 75, "a*": 4, "b*": 3, "C*": 5}, "sunlight_absorbed_by_an_opaque_piece_percent": 46, "daylight_through_a_10_nm_film_percent": 34, "width_of_hyperbolic_range_eV": 0.0, "absorption_of_a_small_sphere_in_water_um2_per_um3": {"400 to 700 nm": 15, "700 to 1350 nm": 6.3}, "mean_interband_ε2_from_800_to_2500_nm": 22}, "structure": {"cell": {"a": 5.283, "c": 3.412}, "sites": [["Zr", "1a", 0, 0, 0], ["Al", "2c", "1/3", "2/3", 0], ["B", "6k", 0.3377, 0, 0.5]], "relaxed_in": "r²SCAN", "starting_structure": "a calculated one from the Alexandria database"}, "ground_state": {"method": "r²SCAN", "program": "dft", "energy_above_hull_meV_per_atom": 95, "magnetic_order": "none"}, "notes_on_the_results": {"notes": ["The free electrons' plasma energy is 5.50 eV (4.6 across c and 6.9 along c). The plasmon is given for light polarised along c, where the crystal conducts best. That polarisation's ε₁ first rises through zero at 3.00 eV, but with an ε₂ of 8.1 that is too damped to count as a plasmon. That polarisation has no plasmon up to 20 eV.", "Up to 8 eV, the mean ε₂ of the transitions between bands has local peaks of 52 at 0.5 eV, 16 at 1.8 eV and 16 at 5.9 eV. For light polarised along c, the ε₂ of the transitions between bands is already over 1 at 0.3 eV, the lowest energy that is looked at, so no onset is given.", "At 633 nm, by axis, ε is 8.7 + 15i across c and −15 + 12i along c. Depending on the polarisation, it reflects 43% across c and 75% along c, a contrast of 32 points.", "Between 0.5 and 5 eV, a small sphere of it in water absorbs with its most prominent peak at 1.24 eV, where its cross-section for each volume is 9.3 μm² per μm³ and ε is −0.49 + 9.3i for the polarisation that absorbs most. By 5 eV that cross-section has risen further, to 36. The sphere's plasmon needs ε₁ near −3.5 and a small ε₂.", "From 1.25 eV to 2.99 eV, ε₁ is negative for one polarisation and positive for another. But to count as hyperbolic it has to be larger in size than ε₂ in both, and no such range is 0.05 eV wide. Within that stretch it comes nearest at 1.46 eV, where ε is 8.3 + 9.0i across c and −16 + 17i along c."]}, "run_times": {"this_property": ["r²SCAN single point with independent-particle optics (9 atoms, 832 k-points, 54 bands, k·p interpolation between the k-points): 40 s on 4 vCPUs (Intel Xeon)."]}}